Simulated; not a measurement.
{"formula": "MgPtSbO6", "space_group": "P-31c", "property": "plasma frequency and Fermi velocity", "method": {"name": "r²SCAN", "program": "The DFT code and BoltzTraP2 26.3.1", "known_error": "In our tests on 28 metals, its plasma frequencies missed the measured ones by 13% in the median and were mostly too high, most of all in the magnets Fe and FeSn, at 1.7 and 2.6 times the measured."}, "notes": ["BoltzTraP2 interpolated the bands from 296 irreducible k-points. The sums over the Fermi surface are at 300 K, without spin–orbit coupling. The plasma frequency is Drude's, unscreened. All electrons are taken to have one mean free path λ, which isn't calculated. Correlations that make electrons heavier are left out.", "These are the figures of the magnetic order that is given, and can change much with that order.", "The remaining notes are on the crystal's structure and ground state.", "Without a U, r²SCAN can turn an insulating oxide or halide with moments into a metal.", "r²SCAN can give a metal moments that are too large, or that the real one lacks, and can choose the wrong order."], "structure": {"cell": {"a": 5.17, "c": 8.816}, "sites": [["Mg", "2b", 0, 0, 0], ["Pt", "2c", "1/3", "2/3", 0.25], ["Sb", "2d", "2/3", "1/3", 0.25], ["O", "12i", 0.0019, 0.348, 0.131]], "relaxed_in": "r²SCAN", "starting_structure": "a calculated one from the Alexandria database"}, "values": {"plasma_frequency_eV": 1.35, "rms_fermi_velocity_1e5_m_per_s": 1.64, "resistivity_times_mean_free_path_1e-16_ohm_m2": 47.5, "lowest_plasma_frequency_eV": 1.31, "highest_plasma_frequency_eV": 1.42, "resistivity_times_mean_free_path_along_best_axis_1e-16_ohm_m2": 43.5, "resistivity_times_mean_free_path_along_worst_axis_1e-16_ohm_m2": 49.8, "spin_polarisation_of_current_percent": -99}, "ground_state": {"method": "r²SCAN", "program": "dft", "energy_above_hull_meV_per_atom": 85, "magnetic_order": "ferromagnetic"}, "notes_on_the_results": {"notes": ["The plasma frequency is 1.31 eV in the ab plane and 1.42 along c, with a root mean square of 1.35.", "The resistivity times λ is 49.8 × 10⁻¹⁶ Ω m² in the ab plane and 43.5 along c, with a harmonic mean of 47.5.", "The mean plasma frequency is 0.11 eV for the majority spin and 1.34 eV for the minority spin, which add in squares. In these sums the two spins have 0.01 and 0.28 states per eV and atom, with root-mean-square velocities of 0.66 and 1.67 × 10⁵ m/s. With one relaxation time, the current's spin polarisation is 99%, in favour of the minority spin.", "The remaining notes are on the crystal's structure and ground state.", "Spin–orbit coupling takes the ground state's density of states at the Fermi level from 0.31 to 0.49 per eV per atom.", "Spin–orbit coupling takes the ground state's largest spin moment from 0.24 to 0.16 μB."]}, "run_times": {"this_property": ["r²SCAN single point with band energies, 3 runs (18 atoms, 432 k-points, spin-polarised): from 42 s (bands at 109 k-points) to 62 s (bands at 296 k-points) on 16 vCPUs (AMD EPYC), summing to 2.6 min.", "BoltzTraP2, band interpolation and Boltzmann transport, 2 runs (18 atoms, 10 bands): 4 s (109 irreducible k-points) and 4 s (296 irreducible k-points) on 4 vCPUs (AMD EPYC).", "Together these used 42 vCPU-minutes."]}}